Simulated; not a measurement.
{"formula": "Sr2Ag3In4Ge", "space_group": "P-4m2", "property": "electric field gradients and quadrupole couplings", "method": {"name": "r²SCAN", "program": "dft", "known_error": "In our tests on 74 crystals, 83 quadrupole couplings of various elements lay typically 10% from the measured ones, and within 25% four times in five, though small ones can be far off."}, "notes": ["The gradients are for atoms at rest. Vzz is the tensor's principal value of largest size. A coupling is the size of eQVzz/h, for the isotope's tabulated quadrupole moment Q (Stone, IAEA, INDC(NDS)-0833, 2021). A site's number counts its element's sites in the structure's order.", "Spin–orbit coupling is left out, which can move the gradients at and beside In. In our tests it moved some heavy elements' by next to nothing, and Bi's in Bi₂Se₃ by over half."], "caution": "Some of these results are doubtful; see the notes after them.", "values": {"sites": {"Sr": {"Vzz_1e21_V_per_m2": 2.38, "asymmetry": 0.94, "isotope": "87Sr", "quadrupole_coupling_size_MHz": 17.6, "highest_NQR_line_MHz": 2.71}, "Ag1": {"Vzz_1e21_V_per_m2": -4.32, "asymmetry": 0.0}, "Ag2": {"Vzz_1e21_V_per_m2": -2.67, "asymmetry": 0.29}, "In1": {"Vzz_1e21_V_per_m2": -8.06, "asymmetry": 0.0, "Vzz_axis": "along c", "isotope": "115In", "quadrupole_coupling_size_MHz": 150, "highest_NQR_line_MHz": 25.1}, "In2": {"Vzz_1e21_V_per_m2": -5.89, "asymmetry": 0.0, "Vzz_axis": "along c", "isotope": "115In", "quadrupole_coupling_size_MHz": 110, "highest_NQR_line_MHz": 18.3}, "In3": {"Vzz_1e21_V_per_m2": -4.55, "asymmetry": 0.96, "Vzz_axis": "along c (towards a neighbouring Ag)", "isotope": "115In", "quadrupole_coupling_size_MHz": 84.9, "highest_NQR_line_MHz": 13.0}, "Ge": {"Vzz_1e21_V_per_m2": -6.35, "asymmetry": 0.0, "isotope": "73Ge", "quadrupole_coupling_size_MHz": 30.1, "highest_NQR_line_MHz": 5.02}}}, "structure": {"cell": {"a": 4.599, "c": 11.963}, "sites": [["Sr", "2g", 0, 0.5, 0.2488], ["Ag", "1a", 0, 0, 0], ["Ag", "2g", 0, 0.5, 0.6389], ["In", "1c", 0.5, 0.5, 0.5], ["In", "1d", 0, 0, 0.5], ["In", "2g", 0, 0.5, 0.8663], ["Ge", "1b", 0.5, 0.5, 0]], "relaxed_in": "r²SCAN", "starting_structure": "a calculated one from the Alexandria database"}, "ground_state": {"method": "r²SCAN", "program": "dft", "energy_above_hull_meV_per_atom": 53, "magnetic_order": "none"}, "notes_on_the_results": {"notes": ["At In2, a coarser mesh of k-points changes the gradient by 7%.", "By Löwdin's projections, In1's p orbital along the axis of Vzz holds 0.92 electrons, and the two across it 0.70 each on average; In2's p orbital along the axis of Vzz holds 0.89 electrons, and the two across it 0.70 each on average; In3's p orbital along the axis of Vzz holds 0.79 electrons, and the two across it 0.75 each on average. These counts move charge from anions to cations, so they compare only between sites with like neighbours, and to about 0.03 electron. In our tests such counts followed large changes of a gradient, but not always those of about 10%.", "At Sr, Ag1, Ag2 and Ge, a coarser mesh of k-points may change the gradient by up to a quarter, or by 0.04 × 10²¹ V/m² where it is small.", "Where the asymmetry is near 1, Vzz's sign and axis say little."]}, "run_times": {"this_property": ["r²SCAN single point with electric field gradients (10 atoms, 1,568 k-points): 35 s on 16 vCPUs (AMD EPYC).", "r²SCAN single point with electric field gradients (10 atoms, 726 k-points): 26 s on 4 vCPUs (AMD EPYC).", "r²SCAN single point (10 atoms, 384 k-points): 54 s on 4 vCPUs (AMD EPYC).", "Together these used 15 vCPU-minutes."]}}